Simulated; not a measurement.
{"formula": "Mg13Ir3", "space_group": "R-3c", "property": "Bader charges", "method": {"name": "r²SCAN, with Bader's analysis of the density", "program": "our DFT code", "known_error": "In our tests on over 100 crystals, our DFT code's and VASP's mean charges of an element differed by 0.01 e in the median, and by about 0.3 e at most, in perchlorates, where our DFT code's match a calculation with all the electrons."}, "notes": ["Sites are numbered by element in the order of the structure's list, and are given only where an element's atoms differ by 0.05 e or more.", "A Bader charge is not an oxidation state: in a salt it's usually smaller, and in an alloy it also counts how the atoms share the space.", "Our own script averages the atoms' charges, and gives any maximum of the density on a bond between two like atoms of a non-metal or metalloid to those atoms.", "Electrons between the atoms, as in an electride, count as an atom's unless the density has a maximum there.", "The values leave out spin–orbit coupling."], "values": {"mean_charges_e": {"Mg": 1.36, "Ir": -5.9}, "charges_of_unlike_sites_e": {"Mg1": 1.47, "Mg2": 1.36, "Mg3": 1.27, "Mg4": 1.39}, "mean_basin_volumes_Å3": {"Mg": 8.6, "Ir": 66.6}}, "structure": {"cell": {"a": 15.983, "c": 8.436}, "sites": [["Mg", "6a", 0, 0, 0.25], ["Mg", "18d", 0.5, 0, 0], ["Mg", "18e", 0.3686, 0, 0.25], ["Mg", "36f", 0.0318, 0.1757, 0.0789], ["Ir", "18e", 0.8279, 0, 0.25]], "relaxed_in": "r²SCAN", "starting_structure": "a measured one from the Crystallography Open Database"}, "ground_state": {"method": "r²SCAN", "program": "our DFT code", "energy_above_hull_meV_per_atom": 17, "magnetic_order": "none"}, "run_times": {"this_property": ["Our DFT code, r²SCAN single point with Bader charges (32 atoms, 175 k-points): 34 s on 16 vCPUs (AMD EPYC)."]}}